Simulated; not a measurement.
{"formula": "K3TeF7", "space_group": "Cm", "property": "effective masses", "method": {"name": "r²SCAN without spin–orbit coupling or phonons, as the bare bands' conductivity masses, averaged over each edge's carriers at 300 K", "program": "The DFT code and BoltzTraP2 26.3.1", "known_error": "We have no test on bands as narrow as its holes', whose masses depend strongly on the functional, and whose real carriers often hop as small polarons, while in our tests the electrons' masses of 12 semiconductors were 8% off HSE06's."}, "notes": ["A carrier's mass is the harmonic mean over directions.", "The distance to the next band is the least at one k-point, among the states within 0.1 eV of the edge.", "Spin–orbit coupling on its heavy atoms can change the masses markedly.", "Coordinates of k are in the reciprocal axes of the conventional cell.", "The remaining notes are on the crystal's structure and ground state.", "The gap of a halide in r²SCAN is typically 25 to 35% too narrow, by our tests.", "With spin–orbit coupling a gap in r²SCAN is usually too narrow, so it needn't be nearer the real one than the gap without."], "structure": {"cell": {"a": 8.548, "b": 8.496, "c": 6.839, "beta": 124.13}, "sites": [["K", "2a", 0, 0, 0], ["K", "4b", 0.0129, 0.2632, 0.5368], ["Te", "2a", 0.4602, 0, 1.0011], ["F", "2a", 0.1194, 0, 0.7353], ["F", "2a", 0.367, 0, 0.2435], ["F", "2a", 0.6432, 0, 0.9002], ["F", "4b", 0.1448, 0.3443, 0.2479], ["F", "4b", 0.3831, 0.2203, 0.8024]], "relaxed_in": "r²SCAN", "starting_structure": "a calculated one from the Alexandria database"}, "values": {"electron_mass_mₑ": 2.4, "electron_masses_by_direction_mₑ": {"at 6° from c": 1.2, "along b": 3.4, "at 6° from the normal to the bc plane": 7.0}, "electron_density_of_states_mass_mₑ": 2.9, "effective_density_of_conduction_states_at_300_K_per_cm3": 1.2e+20, "conduction_bottom_at": "zone-boundary point k = (0, 0, 0.5)", "distance_to_the_next_conduction_band_eV": 0.46, "hole_mass_mₑ": 8.0, "hole_masses_by_direction_mₑ": {"along b": 5.4, "at 2° from a": 7.3, "at 2° from the normal to the ab plane": 20}, "hole_density_of_states_mass_mₑ": 8.0, "effective_density_of_valence_states_at_300_K_per_cm3": 5.7e+20, "valence_top_at": "zone-boundary point k = (0, 1, 0)", "distance_to_the_next_valence_band_eV": 1.43}, "ground_state": {"method": "r²SCAN", "program": "dft", "energy_above_hull_meV_per_atom": 31, "magnetic_order": "none"}, "run_times": {"this_property": ["r²SCAN single point with band energies, 2 runs (11 atoms, 45 k-points): 27 s (bands at 63 k-points) and 58 s (bands at 88 k-points) on 4 vCPUs (Intel Xeon).", "r²SCAN single point with band energies, 3 runs (11 atoms, 45 k-points): from 19 s to 47 s (both of those: bands at 320 k-points) on 16 vCPUs (Intel Xeon), summing to 92 s.", "BoltzTraP2, band interpolation and Boltzmann transport (11 atoms, 3 bands, 407 irreducible k-points): 4 s on 4 vCPUs (AMD EPYC).", "Together these used 30 vCPU-minutes."]}}